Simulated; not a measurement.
{"formula": "CuGa3As2Te2", "space_group": "P-4m2", "property": "point defect", "of": {"defect": "Si on Ga's site", "site": ["Ga", "1d", 0, 0, 0.5]}, "method": {"name": "DD-RSH-CAM supercell at one k-point, with the atoms held where r²SCAN+rVV10 left them after a search in PBEsol, and corrected for its size", "program": "VASP 6.6.1, with our DFT code for the band gap and the permittivities, and pydefect 0.10.1 for the correction", "known_error": "Seventeen donors' levels were 0.19 eV from measured ones on average, but the six deeper than 0.1 eV were 0.4 off and the worst 1.7."}, "notes": ["Those differ slightly, which adds to the error of any difference between the runs, and can by itself fail a check.", "Charges from +1 to −1 were calculated, in a supercell of 64 atoms whose images lie 11.6 Å apart. There, at one mean-value k-point, away from Γ, VASP relaxed 13 defect structures with PBEsol, and then, with r²SCAN+rVV10, the best at each charge that the defect held. A relaxation stops, often at its first step in the second functional, once it is predicted to gain under 4 meV more in the first or 8 meV in the second, and that gain is counted. One that runs out of steps may have up to 50 meV left. The size correction (after Kumagai and Oba) uses a static permittivity of 12.3 to 12.5 by axis, from our DFT code's perturbation theory with r²SCAN. That functional gives this crystal a direct gap of only 0.42 eV, so the permittivity is a rough one, from a coarse k-mesh that avoids the points of high symmetry. Of two sites it is on the one that is lowest at a charge of +1, by 0.07 eV in PBEsol. Its other charges were started only there, and on another site its levels may differ.", "Only the nearest neighbours are listed, so longer bonds may be left out.", "A shallow level's depth isn't the hybrid's own, since the model takes its mass and permittivity from the study in r²SCAN.", "The remaining notes are on the crystal's structure and ground state.", "r²SCAN+rVV10 puts Cu's and Ag's filled d levels too high, so such a compound's gap is typically 0.6 to 1.1 eV too narrow, and can close.", "With spin–orbit coupling a gap in r²SCAN+rVV10 is usually too narrow, so it needn't be nearer the real one than the gap without."], "caution": "Some of these results are doubtful; see the notes after them.", "structure": {"cell": {"a": 4.098, "c": 11.733}, "sites": [["Cu", "1a", 0, 0, 0], ["Ga", "1d", 0, 0, 0.5], ["Ga", "2f", 0.5, 0.5, 0.2653], ["As", "2g", 0, 0.5, 0.3822], ["Te", "2g", 0, 0.5, 0.8742]], "relaxed_in": "r²SCAN+rVV10", "starting_structure": "a calculated one, made by putting other elements into a structure from the Materials Project or the Crystallography Open Database and relaxing it with the learned potential PET-OMat"}, "values": {"host_band_gap_eV": 1.15, "stable_charges": [1, 0], "transition_levels": [{"charges": "+1/0", "above_valence_band_eV": 1.15, "below_conduction_band_eV": 0.0, "kind": "shallow donor"}]}, "ground_state": {"method": "r²SCAN+rVV10", "program": "our DFT code", "energy_above_hull_meV_per_atom": 16, "magnetic_order": "none"}, "notes_on_the_results": {"notes": ["VASP then ran DD-RSH-CAM on three of the defect's structures and on the perfect cell, with the atoms held. Those are the states that were stable in r²SCAN or might become so, and the hybrid hasn't tested any other charge. The valence-band top is the perfect cell's highest level, moved by r²SCAN's step from its k-point to the true top, and the gap of 1.1 eV is DD-RSH-CAM's by our DFT code. These values leave out spin–orbit coupling, which narrows the ground state's gap by 0.12 eV. DD-RSH-CAM's share of exact exchange falls from 100% at short range to 8% at long range, which is the inverse of the crystal's electronic permittivity, and is half way between at 0.4 Å. In our tests DD-RSH-CAM gives Cu₂O its measured gap, but makes those of CuCl, CuBr and CuI 0.5 to 0.8 eV too wide.", "As the Fermi level rises through the gap, the defect's charge goes from +1 to 0. (+1/0) is shallow: no deeper state of its electron was found, and a hydrogen-like model with a calculated band mass of 0.082 free-electron masses binds it by under 0.01 eV. No negative state was found to be stable in the gap (though the crossing (+1/−1) lies only 0.20 eV inside the conduction band).", "Counting from the valence-band top, the study from r²SCAN+rVV10's energies, in HSE06's gap of 0.9 eV, has (+1/0) shallow, under 0.01 eV from the conduction-band bottom by a hydrogen-like model.", "At a charge of +1, it has 4 As at 2.41 Å, where Ga had 4 As at 2.47 Å.", "In DD-RSH-CAM some of the charge is in a band at a charge of 0, so that state is left out.", "These further numbers aren't settled. A state at a charge of 0 isn't counted, since some of the charge is in a band. If it is counted, then by DD-RSH-CAM's own states, at +1, 0 and −1, (+1/0) lies 0.02 eV below the conduction-band bottom. The energy of so spread an electron depends on the cell. At its one k-point, the perfect crystal's lowest empty level lies 0.41 eV above the conduction-band bottom, and the electron gains up to 0.13 eV by exchange with itself."]}, "run_times": {"this_property": ["Our DFT code, r²SCAN DFPT permittivity and Born charges with their ground state (8 atoms, 196 k-points, further k-points of its own for the field's response): 2.9 min on 4 vCPUs (AMD EPYC 9R45).", "Our DFT code, RPA@r²SCAN dielectric matrix at one q-point with its ground state (8 atoms, 4 k-points, 822 empty bands, 150 eV screening cutoff): 16 s on 16 vCPUs (AMD EPYC).", "Our DFT code, DD-RSH-CAM single point (8 atoms, 147 k-points): 79 s on 16 vCPUs (AMD EPYC).", "Our DFT code, DD-RSH-CAM's screened stand-in single point with band energies (8 atoms, 147 k-points, bands at 3 k-points): 2.4 min on 16 vCPUs (AMD EPYC).", "Our DFT code, r²SCAN single point, 2 runs (8 atoms): 11 s (50 k-points) and 14 s (196 k-points) on 4 vCPUs (AMD EPYC).", "Our DFT code, r²SCAN single point with band energies, 3 runs (8 atoms): from 11 s (147 k-points, bands at 4 k-points) to 30 s (128 k-points, bands at 85 k-points) on 4 vCPUs (AMD EPYC), summing to 54 s.", "Our DFT code, HSE06 single point with band energies (8 atoms, 147 k-points, bands at 3 k-points): 2.0 min on 16 vCPUs (AMD EPYC).", "Our DFT code, HSE06 single point (8 atoms, 147 k-points): 60 s on 16 vCPUs (AMD EPYC).", "Our DFT code, r²SCAN DFPT permittivity and Born charges with their ground state (8 atoms, 50 k-points): 6.3 min on 4 vCPUs (AMD EPYC).", "Our DFT code, r²SCAN DFPT Γ-point phonons with their ground state (8 atoms, 50 k-points): 22 min on 4 vCPUs (AMD EPYC).", "pydefect, finite-size charge corrections, 14 runs: 2 to 3 s each on 4 vCPUs (AMD EPYC), summing to 31 s.", "Its runs, timed or not, include those on the perfect crystal, and the semilocal search for the defect's structures."]}}